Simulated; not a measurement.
{"formula": "Zn3Al7", "space_group": "C2/m", "property": "plasma frequency and Fermi velocity", "method": {"name": "r²SCAN", "program": "The DFT code and BoltzTraP2 26.3.1", "known_error": "In our tests on 28 metals, its plasma frequencies missed the measured ones by 13% in the median and were mostly too high, most of all in the magnets Fe and FeSn, at 1.7 and 2.6 times the measured."}, "caution": "Some of these results are doubtful; see the notes after them.", "structure": {"cell": {"a": 14.266, "b": 3.993, "c": 5.598, "beta": 101.53}, "sites": [["Zn", "2a", 0, 0, 0], ["Zn", "4i", 0.2, 0, 0.6018], ["Al", "2c", 0, 0, 0.5], ["Al", "4i", 0.2007, 0, 0.1024], ["Al", "4i", 0.3984, 0, 0.6964], ["Al", "4i", 0.4013, 0, 0.1986]], "relaxed_in": "r²SCAN", "starting_structure": "a calculated one from the Alexandria database"}, "values": {"plasma_frequency_eV": null, "rms_fermi_velocity_1e5_m_per_s": null, "resistivity_times_mean_free_path_1e-16_ohm_m2": null}, "ground_state": {"method": "r²SCAN", "program": "dft", "energy_above_hull_meV_per_atom": 42, "magnetic_order": "none"}, "notes_on_the_results": {"notes": ["The sums over the Fermi surface are at 300 K, without spin–orbit coupling. The plasma frequency is Drude's, unscreened. All electrons are taken to have one mean free path λ, which isn't calculated. Correlations that make electrons heavier are left out. The figures below failed a check, so they are only a guide, and aren't given as values.", "The plasma frequency is 10.97 eV along b, 10.55 at 2° from a and 10.16 at 2° from the normal to the ab plane, with a root mean square of 10.56. The root-mean-square velocity is 13.7 × 10⁵ m/s. On their own k-mesh, these sums have 0.35 states per eV and atom at the Fermi level.", "The resistivity times λ is 6.00 × 10⁻¹⁶ Ω m² along b, 6.46 at 9° from a and 6.94 at 9° from the normal to the ab plane, with a harmonic mean of 6.44.", "These figures aren't quite converged: between the two densest k-meshes that were used, the lowest, the middle and the highest plasma frequency differ by 0.36, 0.27 and 0.38 eV, and their root mean square by 3%.", "These figures fail our check of the slopes at some points, where the interpolated ones are about 7% too shallow."]}, "run_times": {"this_property": ["r²SCAN single point with band energies, 17 runs (10 atoms, 280 k-points): from 4 s to 34 s (both of those: bands at 320 k-points) on 16 vCPUs, summing to 3.7 min.", "BoltzTraP2, band interpolation and Boltzmann transport, 4 runs (10 atoms): from 14 s (7 bands, 384 irreducible k-points) to 54 s (9 bands, 2,731 irreducible k-points) on 4 vCPUs (Intel Xeon), summing to 1.7 min.", "BoltzTraP2, band interpolation and Boltzmann transport (10 atoms, 9 bands, 8,251 irreducible k-points): 2.9 min on 32 vCPUs (AMD EPYC).", "Together these used 2.7 vCPU-hours."]}}